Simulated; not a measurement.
{"formula": "ZnAlAsS", "space_group": "R3m", "property": "elastic stiffness", "method": {"name": "r²SCAN, from the stresses under strains of about 1% with the atoms relaxed, at 0 K", "program": "dft", "known_error": "In our tests of r²SCAN on semiconductors and insulators without moments, the bulk modulus was typically 6% from the measured one (167 crystals), and the shear modulus 4%, mostly too high (57)."}, "notes": ["The constants are the independent ones, in Voigt's notation, with x along a and y in the plane of a and b.", "The first three moduli are a polycrystal's, as Hill's means of Reuss's and Voigt's bounds, and they give the sound speeds and the Debye temperature. The hydrostatic bulk modulus is a single crystal's, in the limit of zero pressure. The minimum conductivity is Cahill's estimate of what vibrations alone would carry in the same solid fully disordered, at high temperature, and isn't the crystal's.", "An elastically stable crystal can still have unstable vibrations.", "The remaining notes are on the crystal's structure and ground state.", "The gap in r²SCAN is typically 20 to 30% too narrow, by our tests."], "structure": {"cell": {"a": 3.932, "c": 19.067}, "sites": [["Zn", "3a", 0, 0, 0], ["Al", "3a", 0, 0, 0.4972], ["As", "3a", 0, 0, 0.8733], ["S", "3a", 0, 0, 0.3762]], "relaxed_in": "r²SCAN", "starting_structure": "a calculated one from the Alexandria database"}, "values": {"bulk_modulus_GPa": 74.4, "shear_modulus_GPa": 40.2, "young_modulus_GPa": 102, "poisson_ratio": 0.27, "elastically_stable": true, "elastic_constants_GPa": {"C11": 135, "C12": 46.6, "C13": 39.1, "C33": 149, "C44": 35.3, "C14": -13.0}, "density_g_per_cm3": 3.89, "hydrostatic_bulk_modulus_GPa": 74.4, "bulk_modulus_bounds_GPa": [74.4, 74.4], "shear_modulus_bounds_GPa": [37.7, 42.7], "universal_anisotropy_index": 0.66, "bulk_over_shear_modulus": 1.85, "young_moduli_along_x_y_z_GPa": [106, 106, 132], "linear_compressibilities_along_x_y_z_per_TPa": [4.57, 4.57, 4.31], "longitudinal_sound_speed_km_per_s": 5.74, "transverse_sound_speed_km_per_s": 3.21, "mean_sound_speed_km_per_s": 3.58, "debye_temperature_K": 384, "minimum_lattice_thermal_conductivity_W_per_m_K": 0.88}, "ground_state": {"method": "r²SCAN", "program": "dft", "energy_above_hull_meV_per_atom": 3, "magnetic_order": "none"}, "run_times": {"this_property": ["r²SCAN relaxation in a fixed cell for the elastic constants, 4 runs (4 atoms, 242 k-points): from 23 s (4 steps) to 50 s (5 steps) on 4 vCPUs (AMD EPYC), summing to 2.0 min."]}}